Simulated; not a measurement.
{"formula": "Mg4RhIrGe2", "space_group": "P-6m2", "property": "electric field gradients and quadrupole couplings", "method": {"name": "r²SCAN", "program": "dft", "known_error": "These runs use's own PAW data, which differ from the ground state's."}, "notes": ["The gradients are for atoms at rest. Vzz is the tensor's principal value of largest size. A coupling is the size of eQVzz/h, for the isotope's tabulated quadrupole moment Q (Stone, IAEA, INDC(NDS)-0833, 2021). A site's number counts its element's sites in the structure's order.", "Spin–orbit coupling is left out, which can move the gradients at and beside Ir. In our tests it moved some heavy elements' by next to nothing, and Bi's in Bi₂Se₃ by over half."], "caution": "Some of these results are doubtful; see the notes after them.", "values": {"sites": {"Mg1": {"Vzz_1e21_V_per_m2": -0.25, "asymmetry": 0.0, "isotope": "25Mg", "quadrupole_coupling_size_MHz": 1.2, "highest_NQR_line_MHz": 0.359}, "Mg2": {"Vzz_1e21_V_per_m2": -0.55, "asymmetry": 0.0, "isotope": "25Mg", "quadrupole_coupling_size_MHz": 2.64, "highest_NQR_line_MHz": 0.791}, "Rh": {"Vzz_1e21_V_per_m2": -2.35, "asymmetry": 0.0}, "Ir": {"Vzz_1e21_V_per_m2": -4.33, "asymmetry": 0.0, "Vzz_axis": "along c", "isotope": "191Ir", "quadrupole_coupling_size_MHz": 85.4, "highest_NQR_line_MHz": 42.7}, "Ge1": {"Vzz_1e21_V_per_m2": 16.6, "asymmetry": 0.0, "isotope": "73Ge", "quadrupole_coupling_size_MHz": 78.9, "highest_NQR_line_MHz": 13.1}, "Ge2": {"Vzz_1e21_V_per_m2": 18.7, "asymmetry": 0.0, "isotope": "73Ge", "quadrupole_coupling_size_MHz": 88.8, "highest_NQR_line_MHz": 14.8}}}, "structure": {"cell": {"a": 4.271, "c": 8.757}, "sites": [["Mg", "2g", 0, 0, 0.3335], ["Mg", "2h", "1/3", "2/3", 0.1679], ["Rh", "1a", 0, 0, 0], ["Ir", "1d", "1/3", "2/3", 0.5], ["Ge", "1e", "2/3", "1/3", 0], ["Ge", "1f", "2/3", "1/3", 0.5]], "relaxed_in": "r²SCAN", "starting_structure": "a calculated one from the Open Quantum Materials Database"}, "ground_state": {"method": "r²SCAN", "program": "dft", "energy_above_hull_meV_per_atom": 1, "magnetic_order": "none"}, "notes_on_the_results": {"notes": ["At Ir, a coarser mesh of k-points changes the gradient by 12%.", "By Löwdin's projections in the DFT code, Ir's d orbitals hold 8.45 electrons, and dxy + dx²−y² − (dxz + dyz)/2 − dz² is −0.12, with z along the axis of Vzz. These counts move charge from anions to cations, so they compare only between sites with like neighbours, and to about 0.03 electron. A positive imbalance makes Vzz more positive, but uneven p orbitals, which aren't counted, often outweigh it.", "The gradient at Ir is less sure than the known error says.", "At Mg1, Mg2, Rh, Ge1 and Ge2, a coarser mesh of k-points may change the gradient by up to a quarter, or by 0.04 × 10²¹ V/m² where it is small."]}, "run_times": {"this_property": ["r²SCAN single point with electric field gradients (8 atoms, 3,610 k-points): 1.8 min on 4 vCPUs (Intel Xeon).", "r²SCAN single point with electric field gradients on a coarser k-mesh as a check (8 atoms, 1,800 k-points): 44 s on 4 vCPUs (Intel Xeon).", "r²SCAN single point (8 atoms, 864 k-points): 27 s on 4 vCPUs (AMD EPYC).", "Together these used 12 vCPU-minutes."]}}